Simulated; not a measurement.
{"formula": "Y3Sn2", "space_group": "P4/mbm", "property": "electric field gradients and quadrupole couplings", "method": {"name": "r²SCAN", "program": "dft", "known_error": "These runs use the DFT code's usual PAW data, as the ground state did."}, "notes": ["The gradients are for atoms at rest. Vzz is the tensor's principal value of largest size. A site's number counts its element's sites in the structure's order.", "Spin–orbit coupling is left out, which can move the gradients at and beside Sn. In our tests it moved some heavy elements' by next to nothing, and Bi's in Bi₂Se₃ by over half.", "The gradients are those of the magnetic state, whose order, uneven filling of the orbitals or slight distortion can give a site a gradient or an asymmetry that the structure's symmetry forbids. Where it makes a site's atoms differ, the largest is given."], "caution": "Some of these results are doubtful; see the notes after them.", "values": {"sites": {"Y1": {"Vzz_1e21_V_per_m2": 5.29, "asymmetry": 0.05}, "Y2": {"Vzz_1e21_V_per_m2": -2.46, "asymmetry": 0.99}, "Sn": {"Vzz_1e21_V_per_m2": 15.7, "asymmetry": 0.22, "Vzz_axis": "at right angles to c (towards a neighbouring Sn)"}}}, "structure": {"cell": {"a": 8.036, "c": 4.421}, "sites": [["Y", "2a", 0, 0, 0], ["Y", "4h", 0.1692, 0.6692, 0.5], ["Sn", "4g", 0.3677, 0.8677, 0]], "relaxed_in": "r²SCAN", "starting_structure": "a calculated one from the Alexandria database"}, "ground_state": {"method": "r²SCAN", "program": "dft", "energy_above_hull_meV_per_atom": 79, "magnetic_order": "antiferromagnetic"}, "notes_on_the_results": {"notes": ["By Löwdin's projections in the DFT code, Sn's p orbital along the axis of Vzz holds 0.93 electrons, and the two across it 1.16 each on average. These counts move charge from anions to cations, so they compare only between sites with like neighbours, and to about 0.03 electron. In our tests such counts followed large changes of a gradient, but not always those of about 10%.", "At Y1 and Y2, a coarser mesh of k-points may change the gradient by up to a quarter, or by 0.04 × 10²¹ V/m² where it is small.", "Where the asymmetry is near 1, Vzz's sign and axis say little.", "The remaining notes are on the crystal's structure and ground state.", "Only some starts reach its moments, and DFT often gives such a metal moments that the real one lacks, so this one's may not be real."]}, "run_times": {"this_property": ["r²SCAN single point with electric field gradients (10 atoms, 1,408 k-points, spin-polarised): 7.6 min on 16 vCPUs (Intel Xeon).", "r²SCAN single point with electric field gradients on a coarser k-mesh as a check (10 atoms, 648 k-points, spin-polarised): 6.6 min on 16 vCPUs (Intel Xeon).", "r²SCAN single point, 2 runs (10 atoms, 300 k-points, spin-polarised): 52 to 83 s each on 16 vCPUs (AMD EPYC).", "Together these used 4.4 vCPU-hours."]}}